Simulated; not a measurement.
{"material": "Y₂C on 6H-SiC(000-1)", "family": "contacts to silicon carbide", "design": {"semiconductor": "6H-SiC", "face": "(000-1)", "contact": "Y2C"}, "name": "Y₂C on 6H-SiC(000-1)", "semiconductor": "6H-SiC", "semiconductor_face": "(000-1)", "contact": "Y2C", "contact_structure": "relaxed from COD 1531888", "contact_space_group": "R-3m", "spin": "none, so any magnetic order is left out", "terminating_element": null, "segregated_element": null, "method": "Periodic cells of alternating semiconductor and contact, each with two interfaces and its own orientation of the contact, which takes the strain. The learned potential PET-MAD chose each cell's endings and arrangement. Our DFT code then relaxed all but the semiconductor's middle in r²SCAN (PAW, 480 eV). A barrier joins r²SCAN's Fermi level to the bulk's HSE06 band edges through the electrostatic potential in that middle, with spin–orbit coupling in the valence edge. It is the named face's, and the interface energy is the mean of that face's and the opposite one's. The interface energy is against the bulk semiconductor and the strained contact, whose strain energy is the learned potential's, at the chemical potentials given, which are in the middle of any range that is left free, and against the pure element for any added atoms. That with no reservoir has each cell at the potentials that favour it least, of those that the two crystals allow. A relaxation has settled once its forces are under 0.12 eV/Å and the next step promises under 0.03 eV, or once they are under 0.35 eV/Å and two steps have gained under 0.03 eV.", "check_against_measurements": {"summary": "This method failed its comparison with measurements on such contacts. Against 8 published barriers of cleanly laid or reacted contacts on bare 6H-SiC, it was 0.39 eV off (root mean square), and 0.18 eV too high on average. Seven more, on oxygen-covered 3C-SiC, were 0.71 eV too low. Over all 15, the difference between two contacts was 0.51 eV off, which is worse than the 0.41 eV of predicting none, and had the right sign in only 12 of 23 pairs that differ by 0.2 eV or more. Most compounds, and interface energies, are unchecked. The calculated gaps are 0.11 to 0.14 eV under the measured ones in Hara's thesis (Kyoto University). So these values are this method's, and aren't known to be a real contact's.", "properties": {}}, "notes": ["with one cell, the barrier is that of the arrangement found, and another search could give a different one", "on this polar face the barrier is rough, as the potential's slope in the semiconductor's middle is followed in a straight line to the face", "every interface is clean and at 0 K; the search lets the outer 3 to 4 Å of each crystal mix, which for a reactive metal can take up most or all of the contact, as that may be only 11 Å thick", "the search is short and can miss the lowest arrangement, and the barriers have no image lowering or band bending", "the k-mesh is shifted to leave out the zone's centre, so states at a band's very edge aren't sampled; a negative barrier means that the Fermi level lies in the band, and its size is rough", "VASP supplied the band edges' small steps from the k-mesh to the true extrema, and the spin–orbit shift", "the search could add or remove outer atoms, so the element that meets the contact needn't be the one that usually ends this face"], "electron_barrier_eV": 2.26, "hole_barrier_eV": 0.65, "hse06_band_gap_eV": 2.91, "interface_energy_J_per_m2": 0.83, "interface_energy_with_no_reservoir_J_per_m2": 0.83, "values_are": "means over the cells", "cells_without_a_result": 0, "barrier_standard_error_eV": 0.27, "barrier_standard_error_is": "from the 0.27 eV by which such a contact's cells usually scatter", "chemical_potentials_against_the_elements_eV": {"Si": -0.36, "C": -0.36, "Y": -0.53}, "cells": [{"contact_face": "(0001)", "contact_strains_percent": [-1.8, -1.8], "area_angstrom2": 32.8, "formula": "C45Si36Y18", "electron_barrier_eV": 2.26, "hole_barrier_eV": 0.65, "interface_energy_J_per_m2": 0.83, "rough_electron_barrier_at_the_opposite_face_eV": 1.72, "k_mesh": [6, 6, 1], "largest_force_eV_per_angstrom": 0.114, "relaxation_settled": true, "thickest_mixed_layer_angstrom": 0.0, "contact_atoms": 27, "contact_atoms_over_3.6_angstrom_from_the_semiconductors": 21, "structure_from_the_learned_potential": {"lattice_angstrom": [[6.153, 0.0, 0.0], [3.077, 5.329, 0.0], [-2.06, 0.027, 40.97]], "species": ["Y", "Y", "Y", "C", "C", "C", "Y", "Y", "Y", "Si", "Si", "Si", "Si", "C", "C", "C", "C", "Si", "Si", "Si", "Si", "C", "C", "C", "C", "Si", "Si", "Si", "Si", "C", "C", "C", "C", "Si", "Si", "Si", "Si", "C", "C", "C", "C", "Si", "Si", "Si", "Si", "C", "C", "C", "C", "Si", "Si", "Si", "Si", "C", "C", "C", "C", "Si", "Si", "Si", "Si", "C", "C", "C", "C", "Si", "Si", "Si", "Si", "C", "C", "C", "C", "Si", "Si", "Si", "Si", "C", "C", "C", "C", "Y", "Y", "Y", "C", "C", "C", "Y", "Y", "Y", "Y", "Y", "Y", "C", "C", "C", "Y", "Y", "Y"], "cartesian_positions_angstrom": [[5.149, 5.32, -15.804], [5.176, 1.796, -15.805], [8.213, 3.582, -15.806], [3.1, 1.794, -14.546], [3.101, 5.343, -14.468], [6.177, 3.568, -14.445], [4.113, 0.096, -13.077], [4.067, 3.51, -13.081], [1.122, 1.765, -13.079], [3.078, 1.778, -10.44], [6.058, 1.798, -10.388], [4.674, 4.516, -10.375], [7.722, 4.35, -10.382], [1.504, 0.96, -9.78], [3.149, 3.55, -9.777], [4.576, 0.828, -9.782], [6.152, 3.556, -9.72], [1.529, 0.914, -7.878], [4.601, 0.87, -7.879], [3.102, 3.551, -7.876], [6.153, 3.554, -7.85], [6.154, 0.002, -7.264], [7.704, 2.68, -7.249], [3.06, 0.006, -7.251], [4.621, 2.648, -7.249], [0.001, 0.001, -5.357], [1.544, 2.669, -5.352], [6.149, 5.332, -5.352], [4.617, 2.659, -5.352], [4.615, 0.885, -4.722], [6.154, 3.553, -4.724], [1.537, 0.891, -4.722], [3.081, 3.554, -4.722], [4.615, 0.888, -2.831], [6.153, 3.553, -2.831], [1.538, 0.888, -2.831], [3.077, 3.553, -2.831], [3.077, 1.776, -2.204], [4.615, 4.441, -2.204], [6.153, 1.776, -2.204], [7.692, 4.441, -2.204], [3.077, 1.776, -0.317], [4.615, 4.441, -0.317], [6.153, 1.776, -0.317], [7.692, 4.441, -0.317], [0.0, 0.0, 0.307], [1.538, 2.664, 0.307], [6.153, 5.329, 0.307], [4.615, 2.664, 0.307], [0.0, 0.0, 2.2], [1.538, 2.664, 2.2], [6.153, 5.329, 2.2], [4.615, 2.664, 2.2], [3.077, 1.776, 2.831], [4.615, 4.441, 2.831], [6.153, 1.776, 2.831], [7.692, 4.441, 2.831], [3.078, 1.773, 4.727], [4.614, 4.438, 4.725], [6.155, 1.772, 4.726], [7.693, 4.439, 4.725], [4.616, 0.886, 5.35], [6.154, 3.55, 5.34], [1.54, 0.884, 5.35], [3.076, 3.549, 5.349], [6.154, 3.549, 7.233], [3.075, 3.554, 7.25], [4.619, 0.884, 7.253], [1.536, 0.88, 7.252], [4.62, 2.67, 7.853], [7.683, 2.661, 7.853], [6.158, 5.315, 7.854], [3.076, 5.324, 7.856], [4.622, 2.652, 9.764], [7.697, 2.671, 9.764], [6.142, 5.323, 9.768], [0.0, -0.003, 9.782], [1.547, 0.867, 10.356], [4.622, 0.903, 10.356], [3.057, 3.548, 10.374], [6.157, 3.547, 10.5], [7.242, 5.235, 12.494], [4.232, 3.575, 12.492], [1.033, 1.814, 12.507], [5.185, 5.334, 13.942], [5.183, 1.75, 13.944], [2.132, 3.542, 13.956], [3.146, 1.762, 15.214], [3.144, 5.317, 15.226], [6.217, 3.541, 15.233], [5.175, 1.789, 18.825], [8.251, 3.565, 18.825], [2.098, 0.01, 18.825], [6.198, 3.566, 20.194], [6.198, 0.013, 20.194], [3.122, 1.79, 20.192], [4.15, 0.012, 21.56], [7.226, 1.788, 21.557], [4.149, 3.565, 21.562]]}, "structure_relaxed_in_r2scan": {"lattice_angstrom": [[6.153, 0.0, 0.0], [3.077, 5.329, 0.0], [-2.048, 0.026, 40.813]], "species": ["Y", "Y", "Y", "C", "C", "C", "Y", "Y", "Y", "Si", "Si", "Si", "Si", "C", "C", "C", "C", "Si", "Si", "Si", "Si", "C", "C", "C", "C", "Si", "Si", "Si", "Si", "C", "C", "C", "C", "Si", "Si", "Si", "Si", "C", "C", "C", "C", "Si", "Si", "Si", "Si", "C", "C", "C", "C", "Si", "Si", "Si", "Si", "C", "C", "C", "C", "Si", "Si", "Si", "Si", "C", "C", "C", "C", "Si", "Si", "Si", "Si", "C", "C", "C", "C", "Si", "Si", "Si", "Si", "C", "C", "C", "C", "Y", "Y", "Y", "C", "C", "C", "Y", "Y", "Y", "Y", "Y", "Y", "C", "C", "C", "Y", "Y", "Y"], "cartesian_positions_angstrom": [[5.131, 5.299, -15.762], [5.185, 1.792, -15.761], [8.193, 3.593, -15.761], [3.092, 1.785, -14.608], [3.094, 5.337, -14.451], [6.169, 3.563, -14.428], [4.093, 0.107, -13.021], [4.047, 3.491, -13.024], [1.137, 1.759, -13.021], [3.081, 1.781, -10.454], [6.031, 1.794, -10.41], [4.694, 4.549, -10.409], [7.746, 4.327, -10.411], [1.502, 0.975, -9.779], [3.171, 3.551, -9.779], [4.568, 0.817, -9.781], [6.156, 3.557, -9.728], [1.526, 0.924, -7.881], [4.596, 0.863, -7.882], [3.113, 3.552, -7.881], [6.155, 3.556, -7.859], [6.155, 0.003, -7.265], [7.708, 2.687, -7.249], [3.054, 0.006, -7.249], [4.626, 2.645, -7.249], [0.001, 0.002, -5.358], [1.545, 2.672, -5.352], [6.146, 5.332, -5.353], [4.618, 2.658, -5.353], [4.614, 0.884, -4.724], [6.154, 3.554, -4.726], [1.536, 0.894, -4.724], [3.083, 3.555, -4.725], [4.615, 0.888, -2.831], [6.153, 3.553, -2.831], [1.538, 0.888, -2.831], [3.077, 3.553, -2.831], [3.077, 1.776, -2.204], [4.615, 4.441, -2.204], [6.153, 1.776, -2.204], [7.692, 4.441, -2.204], [3.077, 1.776, -0.317], [4.615, 4.441, -0.317], [6.153, 1.776, -0.317], [7.692, 4.441, -0.317], [0.0, 0.0, 0.307], [1.538, 2.664, 0.307], [6.153, 5.329, 0.307], [4.615, 2.664, 0.307], [0.0, 0.0, 2.2], [1.538, 2.664, 2.2], [6.153, 5.329, 2.2], [4.615, 2.664, 2.2], [3.077, 1.776, 2.831], [4.615, 4.441, 2.831], [6.153, 1.776, 2.831], [7.692, 4.441, 2.831], [3.076, 1.775, 4.724], [4.613, 4.439, 4.723], [6.154, 1.774, 4.723], [7.691, 4.441, 4.723], [4.615, 0.89, 5.351], [6.152, 3.551, 5.344], [1.539, 0.884, 5.351], [3.073, 3.551, 5.35], [6.152, 3.552, 7.231], [3.069, 3.557, 7.243], [4.62, 0.887, 7.246], [1.534, 0.878, 7.246], [4.613, 2.678, 7.861], [7.678, 2.657, 7.86], [6.163, 5.318, 7.862], [3.073, 5.325, 7.867], [4.614, 2.66, 9.756], [7.688, 2.666, 9.754], [6.145, 5.328, 9.76], [-0.004, -0.0, 9.786], [1.554, 0.849, 10.38], [4.628, 0.927, 10.383], [3.027, 3.55, 10.402], [6.155, 3.55, 10.518], [7.236, 5.214, 12.454], [4.258, 3.569, 12.448], [1.042, 1.834, 12.473], [5.19, 5.341, 13.951], [5.192, 1.742, 13.954], [2.153, 3.542, 13.974], [3.156, 1.763, 15.193], [3.153, 5.318, 15.202], [6.223, 3.542, 15.209], [5.178, 1.788, 18.802], [8.25, 3.562, 18.802], [2.098, 0.013, 18.802], [6.202, 3.562, 20.16], [6.201, 0.016, 20.16], [3.119, 1.788, 20.158], [4.15, 0.011, 21.516], [7.226, 1.787, 21.535], [4.15, 3.563, 21.512]]}}], "run_times": ["structure search with the learned potential PET-MAD (99 atoms): 358 s on 16 vCPUs (AMD EPYC).", "r²SCAN relaxation in our DFT code (99 atoms): 166 s on 16 vCPUs (Intel Xeon).", "r²SCAN single point in our DFT code (99 atoms): 412 s on 16 vCPUs (Intel Xeon)."]}